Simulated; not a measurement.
{"formula": "SnCO3", "space_group": "Pnma", "property": "band gap", "method": {"name": "HSE06, without phonons or spin–orbit coupling, but for the values that name the coupling", "program": "dft", "known_error": "In our tests on 31 oxides and halides of Zn, Cd, Ga, In, Ge, Sn or Sb, HSE06's gap was nearly always narrower than the measured one, by 0.55 eV on average."}, "notes": ["HSE06's band edges were sought on its k-mesh, at points where the ground state's bands lie at or near their edges, and where its own levels pointed to a narrower gap. So a place that symmetry doesn't fix is usually taken from those bands, and is only rough.", "The change that spin–orbit coupling makes to the gap is from HSE06 made self-consistent with it.", "Coordinates of k are in the reciprocal axes of the conventional cell."], "caution": "The crystal's structure or ground state is in some doubt; see the notes after the results.", "structure": {"cell": {"a": 5.628, "b": 5.173, "c": 9.712}, "sites": [["Sn", "4c", 0.1442, 0.25, 0.1176], ["C", "4c", 0.1858, 0.25, 0.8316], ["O", "4c", 0.2079, 0.25, 0.7049], ["O", "8d", 0.174, 0.0381, 0.9068]], "relaxed_in": "r²SCAN", "starting_structure": "a calculated one from the Alexandria database"}, "values": {"band_gap_eV": 3.7, "gap_type": "indirect", "valence_top_at": "zone-boundary point k = (0, 0.5, 0)", "conduction_bottom_at": "near k = (0.13, 0, 0)", "least_direct_gap_eV": 4.44, "least_direct_gap_at": "near k = (0.18, 0.18, 0.13)", "band_gap_with_spin_orbit_eV": 3.66, "least_direct_gap_with_spin_orbit_eV": 4.41}, "ground_state": {"method": "r²SCAN", "program": "dft", "energy_above_hull_meV_per_atom": 194, "band_gap_eV": 2.99, "band_gap_with_spin_orbit_eV": 2.96, "magnetic_order": "none"}, "notes_on_the_results": {"notes": ["The remaining notes are on the crystal's structure and ground state.", "The crystal's relaxation moved far from the starting structure.", "Another structure of this formula, one built by analogy with a form of PbCO₃, in space group Pnma too but with its atoms arranged differently, lies 37 meV per atom below the crystal."]}, "run_times": {"this_property": ["HSE06 single point with band energies, 2 runs (20 atoms): 18 s (18 k-points, bands at 3 k-points) and 26 s (32 k-points, bands at 2 k-points) on 16 vCPUs (Intel Xeon).", "HSE06+SOC single point with band energies (20 atoms, 18 k-points, bands at 3 k-points): 2.1 min on 16 vCPUs (Intel Xeon).", "Together these used 45 vCPU-minutes."]}}